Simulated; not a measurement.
{"formula": "Ca2In2O5", "space_group": "Ima2", "property": "electronic permittivity and Born charges", "method": {"name": "HSE06 perturbation theory, with the ions held, on the structure from r²SCAN", "program": "dft", "known_error": "In our tests of HSE06 on 19 crystals without moments, the electronic permittivity was typically 2% from the measured one, and at worst 35% too low."}, "notes": ["The indices and the reflectance, at normal incidence, hold well below the gap and above the vibrations, and the polarisability is by Clausius and Mossotti's relation. A single permittivity is a mean over directions, and the single index and the reflectance follow from the mean electronic permittivity. The principal indices are listed lowest first, and the birefringence is their spread.", "Tensors have x along a and y in the plane of a and b, and a Born tensor is that of the atom at its site's listed position, with a row for each direction of the field. An element's sites are numbered in the structure's order.", "The structure's stability wasn't tested in HSE06.", "The remaining notes are on the crystal's structure and ground state.", "The gap of an oxide of Zn, Cd, In or tetravalent Sn in r²SCAN is often half the real one."], "caution": "Some of these results are doubtful; see the notes after them.", "structure": {"cell": {"a": 15.039, "b": 5.889, "c": 5.76}, "sites": [["Ca", "8c", 0.1103, 0.0164, 0], ["In", "4a", 0, 0, 0.4731], ["In", "4b", 0.25, 0.547, 0.0196], ["O", "4b", 0.25, 0.619, 0.38], ["O", "8c", 0.0335, 0.7393, 0.2292], ["O", "8c", 0.1395, 0.1137, 0.4018]], "relaxed_in": "r²SCAN", "starting_structure": "a guess, made by putting other elements into another crystal's structure, and relaxing or resizing it with learned potentials"}, "values": {"electronic_permittivity": 3.67, "refractive_index": 1.92, "principal_refractive_indices": [1.909, 1.915, 1.923], "birefringence": 0.014, "reflectance_below_the_gap": 0.099, "electronic_polarisability_Å3_per_formula_unit": 14.3, "electronic_permittivity_tensor": [[3.7, 0, 0], [0, 3.64, 0], [0, 0, 3.67]], "born_charges_e": [{"site": "Ca", "mean": 2.38, "tensor": [[2.23, 0.21, -0.03], [0.02, 2.52, -0.04], [-0.1, 0.12, 2.39]]}, {"site": "In1", "mean": 3.24, "tensor": [[3.17, 0.23, 0], [-0.42, 3.32, 0], [0, 0, 3.23]]}, {"site": "In2", "mean": 2.95, "tensor": [[3.19, 0, 0], [0, 2.74, 0.2], [0, -0.18, 2.93]]}, {"site": "O1", "mean": -2.16, "tensor": [[-2.07, 0, 0], [0, -2.01, -0.33], [0, -0.39, -2.41]]}, {"site": "O2", "mean": -2.24, "tensor": [[-1.82, 0, 0.01], [0.02, -2.47, -0.27], [0.04, -0.35, -2.42]]}, {"site": "O3", "mean": -2.16, "tensor": [[-2.55, 0.18, -0.1], [0.19, -2.08, 0], [-0.09, -0.07, -1.85]]}]}, "ground_state": {"method": "r²SCAN", "program": "dft", "energy_above_hull_meV_per_atom": 101, "magnetic_order": "none"}, "notes_on_the_results": {"notes": ["Those differ slightly, which adds to the error of any difference between the runs, and can by itself fail a check.", "The field's k-mesh was a little too coarse. So HSE06's response is corrected by two thirds of the change that r²SCAN shows from that mesh to a converged one, since HSE06's electronic permittivity changed by about that share in our tests. Uncorrected, the mean electronic permittivity is 3.65.", "The remaining notes are on the crystal's structure and ground state.", "In a separate calculation of its elastic constants at 0 K, a strain lowered the structure's energy, so it came out mechanically unstable. These values are for it undistorted.", "Another structure of this formula, one from the Materials Project in space group Pnma, lies 31 meV per atom below the crystal."]}, "run_times": {"this_property": ["HSE06 single point (18 atoms, 3×3×3 k-mesh): 36 s on 16 vCPUs (Intel Xeon).", "HSE06 DFPT permittivity and Born charges with their ground state (18 atoms, 3×3×3 k-mesh): 11 min on 16 vCPUs (Intel Xeon).", "r²SCAN DFPT permittivity and Born charges with their ground state (18 atoms, 3×3×3 k-mesh): 82 s on 16 vCPUs (Intel Xeon).", "r²SCAN DFPT permittivity and Born charges with their ground state (18 atoms, 64 k-points, further k-points of its own for the field's response): 43 s on 16 vCPUs (AMD EPYC).", "Together these used 3.7 vCPU-hours."]}}